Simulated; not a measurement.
{"formula": "Sr2MnO3Cl", "space_group": "P4/nmm", "property": "electric field gradients and quadrupole couplings", "method": {"name": "r²SCAN+U (U = 1.7 eV on Mn)", "program": "dft", "known_error": "In our tests on 74 crystals, none a known magnet or with a U, 83 quadrupole couplings lay typically 10% from the measured ones, but small ones can be far off, and in four salts with nearly degenerate d orbitals Fe's Mössbauer splittings were mostly 1.6 to 3 times too large."}, "notes": ["The gradients are for atoms at rest. Vzz is the tensor's principal value of largest size. A coupling is the size of eQVzz/h, for the isotope's tabulated quadrupole moment Q (Stone, IAEA, INDC(NDS)-0833, 2021). A site's number counts its element's sites in the structure's order.", "The gradients are those of the magnetic state, whose order, uneven filling of the orbitals or slight distortion can give a site a gradient or an asymmetry that the structure's symmetry forbids. Where it makes a site's atoms differ, the largest is given. An NQR line leaves out the hyperfine field of that order, which would split it.", "The remaining notes are on the crystal's structure and ground state.", "r²SCAN+U can choose the wrong magnetic order, or give one to a crystal that really has none."], "caution": "Some of these results are doubtful; see the notes after them.", "structure": {"origin_choice": 2, "cell": {"a": 3.874, "c": 14.71}, "sites": [["Sr", "2c", 0.25, 0.25, 0.0913], ["Sr", "2c", 0.25, 0.25, 0.3415], ["Mn", "2c", 0.25, 0.25, 0.79], ["O", "2c", 0.25, 0.25, 0.9256], ["O", "4f", 0.75, 0.25, 0.2297], ["Cl", "2c", 0.25, 0.25, 0.5767]], "relaxed_in": "r²SCAN+U (U = 1.7 eV on Mn)", "starting_structure": "a measured one from the Crystallography Open Database"}, "values": {"sites": {"Sr1": {"Vzz_1e21_V_per_m2": -3.81, "asymmetry": 0.0, "isotope": "87Sr", "quadrupole_coupling_size_MHz": 28.1, "highest_NQR_line_MHz": 4.68}, "Sr2": {"Vzz_1e21_V_per_m2": -0.43, "asymmetry": 0.0, "isotope": "87Sr", "quadrupole_coupling_size_MHz": 3.16, "highest_NQR_line_MHz": 0.526}, "Mn": {"Vzz_1e21_V_per_m2": -3.86, "asymmetry": 0.0, "isotope": "55Mn", "quadrupole_coupling_size_MHz": 30.8, "highest_NQR_line_MHz": 9.25}, "O1": {"Vzz_1e21_V_per_m2": 1.64, "asymmetry": 0.0, "isotope": "17O", "quadrupole_coupling_size_MHz": 1.01, "highest_NQR_line_MHz": 0.304}, "O2": {"Vzz_1e21_V_per_m2": 8.63, "asymmetry": 0.47, "isotope": "17O", "quadrupole_coupling_size_MHz": 5.34, "highest_NQR_line_MHz": 1.54}, "Cl": {"Vzz_1e21_V_per_m2": 0.24, "asymmetry": 0.0, "Vzz_axis": "along c (towards a neighbouring Mn)", "isotope": "35Cl", "quadrupole_coupling_size_MHz": 0.466, "highest_NQR_line_MHz": 0.233}}}, "ground_state": {"method": "r²SCAN+U", "program": "dft", "energy_above_hull_meV_per_atom": 3, "magnetic_order": "ferromagnetic", "kind_of_order_is_decided_in_this_method": false}, "notes_on_the_results": {"notes": ["By Löwdin's projections, Cl's p orbital along the axis of Vzz holds 1.82 electrons, and the two across it 1.81 each on average. These counts move charge from anions to cations, so they compare only between sites with like neighbours, and to about 0.03 electron. In our tests an imbalance of under 0.2 electron followed the gradient poorly.", "At Sr1, Sr2, Mn, O1 and O2, a coarser mesh of k-points may change the gradient by up to a quarter, or by 0.04 × 10²¹ V/m² where it is small.", "The remaining notes are on the crystal's structure and ground state.", "The magnetic order is undecided, since the lowest states are too close to rank with confidence.", "The Mn ions lie on a symmetry axis and, by a rough count from the net moment, may have their d level partly filled, and no run started from a Jahn–Teller distortion that alternates from ion to ion. So r²SCAN+U could have missed a gap that needs such a distortion, or an order of the orbitals or charges.", "The electrons with a U may settle in several states, and this is the lowest that a search found in this cell.", "The crystal comes out as a metal with its U, which suits insulators: a U favours moments, and an order of charges or orbitals that would open a gap can be missed."]}, "run_times": {"this_property": ["r²SCAN+U single point with electric field gradients, 2 runs (14 atoms, spin-polarised): 23 s (392 k-points) and 35 s (864 k-points) on 16 vCPUs (AMD EPYC).", "r²SCAN+U single point (14 atoms, 800 k-points, spin-polarised): 56 s on 16 vCPUs (AMD EPYC).", "Together these used 30 vCPU-minutes."]}}